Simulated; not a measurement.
{"material": "amorphous In₆₀Sn₁₄W₁₄Ga₁₂ oxide", "family": "amorphous oxide semiconductors", "design": {"base": "In", "second": "Ga", "second_percent": 12, "third": "W", "third_percent": 14, "fourth": "Sn", "fourth_percent": 14}, "nominal_atomic_percent": {"Ga": 4.32, "In": 21.58, "O": 64.03, "Sn": 5.04, "W": 5.04}, "method": "The learned potential PET-MAD-S 1.6 cooled 6 melts of about 100 atoms (starting temperature 2900 to 3400 K) at 68 to 190 K/ps, with its pressure corrected to DFT's, to 45% of their starting temperature, and then to 300 K in a few ps. r²SCAN+rVV10 then relaxed each glass's atoms and volume at 0 K. Springs kept the hot anions from pairing. So fast a quench leaves more disorder than a real glass has, and the composition may really crystallise or unmix. VASP then calculated the cells in r²SCAN+rVV10 at one k-point, without spin. A cell counts as relaxed if no force is over 0.15 eV/Å. A learned potential proposes how the ions follow a strain or a field, and directions in which it slides are pinned. That can leave one cell's modulus a fifth too high. The moduli are Voigt's averages, an upper bound. Neighbours are counted within 1.32 times the cation's usual distance to its three nearest anions, and their means are over the cations. The mean bond length averages each kind of bond's median. The formation energy is from the elements' crystals and molecules, whose runs had their own cutoff and k-meshes, with no correction. The electrons' responses are plain r²SCAN's. ε∞ is from our DFT code, by perturbation theory on a 3×3×3 mesh, with the cells as VASP had relaxed them. The ions' part of κ is VASP's, with Born charges from a finite field at one k-point. The spectrum is VASP's, of independent electrons on a 3×3×3 mesh, with the empty bands raised by HSE06's shift. Tauc's line is fitted where α is 30,000 to 200,000 per cm, and no gap is given where it ends well below the cells' lowest transitions. The index is at 633 nm, from our DFT code's ε∞, with that spectrum's dispersion.", "check_against_measurements": {"summary": "Against measurements on dense films and bulk glasses of oxides and oxynitrides, this method's mean error, and its root-mean-square error in a change, were: density 1% low and 5% (45 cases); Young's modulus 18% low and 21% (29 cases); index 1% high and 3% (34 cases); dielectric constant κ 3% low and 37% (76 cases); Tauc gap 13% low and 23% (31 cases, and 1 with no value). Over amorphous materials of all sorts, they were 1% high and 2% for 50 bond lengths, and 1% high and 13% for 53 coordination numbers. No formation energy or thermal conductivity was compared. Those cases had ε∞ from VASP's finite field at one k-point, so the index and κ with our DFT code's ε∞ haven't been compared with measurements.", "properties": {"density": {"bar": "met", "least_change_taken_as_resolved": "12%"}, "Young's modulus": {"bar": "missed, with an error in a change of 21% (23% among films), against a bar of 11% and 64% for predicting no change", "least_change_taken_as_resolved": "26%"}, "refractive index": {"bar": "missed, with an error in a change of 4.1% among films, against a bar of 3.5% and 19% for predicting no change", "least_change_taken_as_resolved": "7%"}, "dielectric constant κ": {"bar": "missed, with an error in a change of 37% (45% among films), against a bar of 15% and 90% for predicting no change", "least_change_taken_as_resolved": "57%"}, "mean bond length": {"bar": "missed, with an error in a change of 2.7% among films, against a bar of 2% and 22% for predicting no change", "least_change_taken_as_resolved": "4%"}, "mean coordination number": {"bar": "missed, with an error in a change of 13% (15% among films), against a bar of 10% and 69% for predicting no change", "least_change_taken_as_resolved": "17%"}}}, "density_g_per_cm3": {"mean": 6.756, "standard_error": 0.085, "cells": 6}, "youngs_modulus_gpa": {"mean": 105.93, "standard_error": 2.497, "cells": 6}, "refractive_index": {"mean": 2.124, "standard_error": 0.012, "cells": 4}, "static_dielectric_constant": {"mean": 15.505, "standard_error": 0.547, "cells": 4}, "tauc_gap_ev": {"mean": 3.12, "standard_error": 0.061, "cells": 4}, "mean_coordination": {"mean": 5.532, "standard_error": 0.06, "cells": 6}, "mean_bond_length_angstrom": {"mean": 2.077, "standard_error": 0.004, "cells": 6}, "formation_energy_ev_per_atom": {"mean": -1.896, "standard_error": 0.005, "cells": 6}, "reuss_lower_bound_on_youngs_modulus_gpa": 97.601, "neighbours": {"Ga": {"O": {"number": 4.462, "median_distance_angstrom": 1.883}}, "In": {"O": {"number": 5.731, "median_distance_angstrom": 2.158}}, "O": {"Ga": {"number": 0.302, "median_distance_angstrom": 1.883}, "In": {"number": 1.94, "median_distance_angstrom": 2.158}, "Sn": {"number": 0.451, "median_distance_angstrom": 2.057}, "W": {"number": 0.419, "median_distance_angstrom": 1.864}}, "Sn": {"O": {"number": 5.767, "median_distance_angstrom": 2.057}}, "W": {"O": {"number": 5.367, "median_distance_angstrom": 1.864}}}, "spectrum": {"note": "Near and below the gap it includes the defect states that so fast a quench leaves.", "photon_energy_ev": [2.1, 2.6, 3.1, 3.6, 4.1, 4.6, 5.1, 5.6, 6.1], "epsilon_2": [0.0, 0.001, 0.06, 0.334, 0.729, 1.381, 2.123, 2.977, 3.251]}, "notes_on_the_results": {"remarks": ["1 of the 6 melts showed Bragg peaks at first, and ended amorphous only when cooled again, faster.", "HSE06's highest filled and lowest empty levels at Γ, which may be a defect's, lie 3.00, 2.70, 2.97, 2.91 eV apart in the cells. It puts the six levels on each side of the gap 1.09 eV further apart, on average, than r²SCAN does.", "Tauc's line is fitted to the cells' mean r²SCAN spectrum of independent electrons, raised by that much, where α is 30,000 to 200,000 cm⁻¹. α first reaches 10,000 cm⁻¹ at 3.35 eV and 100,000 cm⁻¹ at 4.45 eV.", "The cells' own indices are 2.141, 2.147, 2.097, 2.109, and those cells' mean density is 6.796 g/cm³."]}, "run_times": ["r²SCAN response to a field in our DFT code, 4 runs (100 atoms): 29 to 33 s each on one H100."]}